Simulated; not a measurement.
{"material": "PbSnO₃/KNbO₃ on KNbO₃(001)", "family": "junctions of perovskite oxides", "design": {"substrate": "KNbO3", "face": "001", "first": "PbSnO3", "second": "KNbO3"}, "junction": "PbSnO₃/KNbO₃ on KNbO₃(001)", "structure": "perovskite", "substrate": "KNbO₃", "face": "(001)", "method": {"program": "dft", "version": "0.2.0 for most permittivities and relaxations of superlattices", "settings": "PAW at 520 eV. Each layer is relaxed in r²SCAN as a strained bulk crystal. Its band edges are those of a dielectric-dependent hybrid, which is PBE0 with its share of exact exchange set once to the inverse of the layer's electronic permittivity in r²SCAN. r²SCAN adds the shifts from a finer k-mesh and from spin–orbit coupling. The potentials at the atoms of an r²SCAN superlattice line up the two layers, whose middles are held while the interfaces relax, and the barriers are the mean of its two interfaces'."}, "check_against_measurements": {"summary": "The barrier for holes was compared with five measured junctions (Schafranek et al., 2011; Treske et al., 2015; Baniecki et al., 2017; Kim et al., 2019; Hoffmann et al., 2026), which are too few for a verdict. Two of the five are photoemission values that their authors think 0.3 and 0.4 eV too small, and two more junctions were left out since laboratories disagree. Its mean error was 0.58 eV in a value, more than the measured values' mean size of 0.34 eV, and 0.43 eV in a change between two junctions, which beats predicting no change (0.73 eV) only through one of the five. Two barriers calculated as 1.1 eV were measured as 0.16 and 0.30 eV, and one calculated as −0.54 eV as 0.15 eV. HSE06, which hadn't been chosen beforehand, did better on the same five, with 0.37 eV in a value and 0.16 eV in a change. The barrier for electrons did worse than predicting no change, with a mean error of 1.2 eV on six junctions, whose values were derived from valence offsets and gaps, or from tunnelling fits that their authors call underestimates (Kim et al., 2017 and 2019; Cho et al., 2021). Alloys and the gaps are unchecked.", "properties": {"barrier for holes": {"bar": "missed, with too few cases, an error in a change of 0.43 eV, against a bar of 0.35 and 0.73 for predicting no change, and an error in a value of 0.58 eV, against a bar of 0.17", "least_change_taken_as_resolved": "0.75 eV"}}, "failed": {"barrier for electrons": "an error in a change of 0.83 eV, against a bar of 0.13 and 0.27 for predicting no change"}}, "warnings": "An alloy is one small ordered cell, the interfaces are undoped, and the atoms don't vibrate. Whether a layer could be grown, or would relax its strain, separate or take another structure, is untested. Each bulk layer keeps a centre of inversion, so a ferroelectric is calculated unpolarised. The superlattice's free planes can polarise. In five junctions with a titanate, barring their moves in the plane changed the r²SCAN line-up by up to 0.05 eV. Relaxed in the DFT code's r²SCAN, eleven alloys' lattice constants lay from 0.1% below to 0.8% above the interpolated ones, so an alloy's strains can be out by that much. Two B cations in equal amounts are in rock-salt order, whose gap may be far from a random alloy's. The layers share an AO plane at one interface and a BO₂ plane at the other, and the barriers are the mean of the two. Those planes leave no charge even where the cations' valences differ, so any electron gas is left out.", "definitions": "The barrier for electrons is the second layer's conduction edge less the first's, and that for holes is the first's valence edge less the second's. Of the four methods, the last is the result, and the only one that the check against measurements speaks of. The substrate only sets the lattice in the plane. Strain is positive under tension, against a lattice that in an alloy is interpolated linearly between calculated ones.", "barriers_from_the_first_layer_into_the_second_eV": {"r²SCAN": {"electrons": -0.729, "holes": 0.319}, "HSE06": {"electrons": -0.694, "holes": 0.482}, "dielectric-dependent hybrid": {"electrons": -0.656, "holes": 0.397}, "that hybrid with spin–orbit coupling": {"electrons": -0.67, "holes": 0.38}}, "calculated_alignment": "staggered (type II)", "layers": [{"material": "PbSnO₃", "is_an_ordered_model_of_an_alloy": false, "strains_along_the_cell_vectors_in_the_plane_percent": [-1.86, -1.86], "principal_strains_in_the_plane_percent": [-1.86, -1.86], "strain_along_the_growth_percent": 2.3, "mean_bonds_A": {"Sn–O": 2.057}, "mean_B_O_B_angles_degrees": {"in the plane": 157.2, "across the plane": 167.8}, "electronic_permittivity_r2scan": 5.57, "share_of_exact_exchange": 0.18, "orbitals_of_the_edges_r2scan": {"valence": {"O 2p": 0.757, "Pb 6s": 0.225, "Pb 6p": 0.008}, "conduction": {"O 2s": 0.135, "O 2p": 0.244, "Sn 5s": 0.578, "Pb 6s": 0.041}}, "gap_eV": {"r²SCAN": 2.357, "HSE06": 3.04, "dielectric-dependent hybrid": 3.193, "that hybrid with spin–orbit coupling": 3.18}, "structure_before_relaxing_A": {"symbols": ["O", "O", "O", "O", "O", "O", "O", "O", "O", "O", "O", "O", "Sn", "Sn", "Sn", "Sn", "Pb", "Pb", "Pb", "Pb"], "cell": [[5.652, 0.0, 0.0], [0.0, 5.652, 0.0], [0.0, 0.0, 8.236159]], "positions": [[1.2717, 1.5543, -0.205916], [4.0977, 1.2717, 0.205916], [1.5543, 4.3803, -0.205916], [4.3803, 4.0977, 0.205916], [0.282584, 0.0, 2.05904], [2.543416, 2.826, 2.05904], [1.5543, 1.2717, 4.323995], [4.3803, 1.5543, 3.912164], [1.2717, 4.0977, 4.323995], [4.0977, 4.3803, 3.912164], [-0.282584, 0.0, 6.177119], [3.108584, 2.826, 6.177119], [0.0, 0.0, 0.0], [2.826, 2.826, 0.0], [0.0, 0.0, 4.118079], [2.826, 2.826, 4.118079], [2.826, 0.0, 2.05904], [0.0, 2.826, 2.05904], [2.826, 0.0, 6.177119], [0.0, 2.826, 6.177119]]}, "structure_after_relaxing_A": {"symbols": ["O", "O", "O", "O", "O", "O", "O", "O", "O", "O", "O", "O", "Sn", "Sn", "Sn", "Sn", "Pb", "Pb", "Pb", "Pb"], "cell": [[5.652, 0.0, 0.0], [0.0, 5.652, 0.0], [0.0, -0.065403, 8.330908]], "positions": [[1.137092, 1.621945, 8.226985], [3.963092, 1.138652, 0.103923], [1.688908, 4.447945, 8.226985], [4.514908, 3.964652, 0.103923], [0.222426, -0.016351, 2.082727], [2.603574, 2.809649, 2.082727], [1.688908, 1.105951, 4.269378], [4.514908, 1.654646, 4.061531], [1.137092, 3.931951, 4.269378], [3.963092, 4.480646, 4.061531], [5.429574, -0.049052, 6.248181], [3.048426, 2.776948, 6.248181], [0.0, 0.0, 0.0], [2.826, 2.826, 0.0], [0.0, -0.032702, 4.165454], [2.826, 2.793298, 4.165454], [2.763405, -0.016351, 2.082727], [0.062595, 2.809649, 2.082727], [2.888595, -0.049052, 6.248181], [-0.062595, 2.776948, 6.248181]]}}, {"material": "KNbO₃", "is_an_ordered_model_of_an_alloy": false, "strains_along_the_cell_vectors_in_the_plane_percent": [0.0, 0.0], "principal_strains_in_the_plane_percent": [0.0, 0.0], "strain_along_the_growth_percent": 0.0, "mean_bonds_A": {"Nb–O": 1.998}, "mean_B_O_B_angles_degrees": {"in the plane": 180.0, "across the plane": 180.0}, "electronic_permittivity_r2scan": 5.73, "share_of_exact_exchange": 0.174, "orbitals_of_the_edges_r2scan": {"valence": {"O 2p": 1.0}, "conduction": {"Nb 4d": 1.0}}, "gap_eV": {"r²SCAN": 1.947, "HSE06": 2.828, "dielectric-dependent hybrid": 2.934, "that hybrid with spin–orbit coupling": 2.889}, "structure_before_relaxing_A": {"symbols": ["O", "O", "O", "O", "O", "O", "O", "O", "O", "O", "O", "O", "Nb", "Nb", "Nb", "Nb", "K", "K", "K", "K"], "cell": [[5.652, 0.0, 0.0], [0.0, 5.652, 0.0], [0.0, 0.0, 7.992]], "positions": [[1.2717, 1.5543, -0.199828], [4.0977, 1.2717, 0.199828], [1.5543, 4.3803, -0.199828], [4.3803, 4.0977, 0.199828], [0.28256, 0.0, 1.998], [2.54344, 2.826, 1.998], [1.2717, 1.5543, 4.195828], [4.0977, 1.2717, 3.796172], [1.5543, 4.3803, 4.195828], [4.3803, 4.0977, 3.796172], [-0.28256, 0.0, 5.994], [3.10856, 2.826, 5.994], [0.0, 0.0, 0.0], [2.826, 2.826, 0.0], [0.0, 0.0, 3.996], [2.826, 2.826, 3.996], [2.826, 0.0, 1.998], [0.0, 2.826, 1.998], [2.826, 0.0, 5.994], [0.0, 2.826, 5.994]]}, "structure_after_relaxing_A": {"symbols": ["O", "O", "O", "O", "O", "O", "O", "O", "O", "O", "O", "O", "Nb", "Nb", "Nb", "Nb", "K", "K", "K", "K"], "cell": [[5.652, 0.0, 0.0], [0.0, 5.652, 0.0], [0.0, 0.0, 7.992261]], "positions": [[1.413109, 1.412932, 7.992041], [4.239109, 1.413068, 0.00022], [1.412891, 4.238932, 7.992041], [4.238891, 4.239068, 0.00022], [-0.000508, -0.000347, 1.998065], [2.826508, 2.825653, 1.998065], [1.413109, 1.412932, 3.99635], [4.239109, 1.413068, 3.99591], [1.412891, 4.238932, 3.99635], [4.238891, 4.239068, 3.99591], [5.652508, 0.000347, 5.994196], [2.825492, 2.826347, 5.994196], [0.0, -0.0, 0.0], [2.826, 2.826, 0.0], [0.0, -0.0, 3.99613], [2.826, 2.826, 3.99613], [2.825328, -0.000307, 1.998065], [0.000672, 2.825693, 1.998065], [2.826672, 0.000307, 5.994196], [-0.000672, 2.826307, 5.994196]]}}], "superlattice": {"thicknesses_A": {"KNbO₃": 22.0, "PbSnO₃": 27.1}, "atoms_held": [1, 3, 6, 8, 11, 14, 17, 20, 23, 26, 29, 31, 34, 36, 39, 42, 45, 48, 51, 53, 56, 59, 63, 66, 70, 73, 76, 79, 82, 85, 89, 92, 95, 98, 102, 105, 108, 111, 115, 118], "structure_before_relaxing_A": {"symbols": ["O", "O", "O", "O", "O", "O", "O", "O", "O", "O", "O", "O", "O", "O", "O", "O", "O", "O", "O", "O", "O", "O", "O", "O", "O", "O", "O", "O", "O", "O", "O", "O", "O", "Nb", "Nb", "Nb", "Nb", "Nb", "Nb", "Nb", "Nb", "Nb", "Nb", "Nb", "K", "K", "K", "K", "K", "K", "K", "K", "K", "K", "K", "O", "O", "O", "O", "O", "O", "O", "O", "O", "O", "O", "O", "O", "O", "O", "O", "O", "O", "O", "O", "O", "O", "O", "O", "O", "O", "O", "O", "O", "O", "O", "O", "O", "O", "O", "O", "O", "O", "O", "Sn", "Sn", "Sn", "Sn", "Sn", "Sn", "Sn", "Sn", "Sn", "Sn", "Sn", "Sn", "Sn", "Pb", "Pb", "Pb", "Pb", "Pb", "Pb", "Pb", "Pb", "Pb", "Pb", "Pb", "Pb", "Pb"], "cell": [[5.652, 0.0, 0.0], [0.0, 5.652, 0.0], [0.0, -0.21256, 49.054169]], "positions": [[1.413109, 1.200372, 49.053949], [1.413109, 1.412932, 7.992041], [1.413109, 1.412932, 15.984302], [4.239109, 1.413068, 7.992481], [4.239109, 1.413068, 15.984742], [1.412891, 4.026372, 49.053949], [1.412891, 4.238932, 7.992041], [1.412891, 4.238932, 15.984302], [4.238891, 4.239068, 7.992481], [4.238891, 4.239068, 15.984742], [5.651492, -0.000347, 1.998065], [5.651492, -0.000347, 9.990326], [5.651492, -0.000347, 17.982587], [2.826508, 2.825653, 1.998065], [2.826508, 2.825653, 9.990326], [2.826508, 2.825653, 17.982587], [1.413109, 1.412932, 3.99635], [1.413109, 1.412932, 11.988611], [1.413109, 1.412932, 19.980872], [4.239109, 1.413068, 3.99591], [4.239109, 1.413068, 11.988171], [4.239109, 1.413068, 19.980432], [1.412891, 4.238932, 3.99635], [1.412891, 4.238932, 11.988611], [1.412891, 4.238932, 19.980872], [4.238891, 4.239068, 3.99591], [4.238891, 4.239068, 11.988171], [4.238891, 4.239068, 19.980432], [0.000508, 0.000347, 5.994196], [0.000508, 0.000347, 13.986457], [2.825492, 2.826347, 5.994196], [2.825492, 2.826347, 13.986457], [2.825492, 2.826347, 21.978718], [-0.0, -0.0, 0.0], [-0.0, -0.0, 7.992261], [-0.0, -0.0, 15.984522], [2.826, 2.826, 7.992261], [2.826, 2.826, 15.984522], [-0.0, -0.0, 3.99613], [-0.0, -0.0, 11.988391], [-0.0, -0.0, 19.980652], [2.826, 2.826, 3.99613], [2.826, 2.826, 11.988391], [2.826, 2.826, 19.980652], [2.825328, -0.000307, 1.998065], [2.825328, -0.000307, 9.990326], [2.825328, -0.000307, 17.982587], [0.000672, 2.825693, 1.998065], [0.000672, 2.825693, 9.990326], [0.000672, 2.825693, 17.982587], [2.826672, 0.000307, 5.994196], [2.826672, 0.000307, 13.986457], [5.651328, 2.826307, 5.994196], [5.651328, 2.826307, 13.986457], [5.651328, 2.826307, 21.978718], [1.137092, 1.670997, 23.957522], [1.137092, 1.605594, 32.28843], [1.137092, 1.540191, 40.619338], [3.963092, 1.122301, 24.165368], [3.963092, 1.056898, 32.496276], [3.963092, 0.991495, 40.827184], [3.963092, 1.138652, 0.103923], [1.688908, 4.496997, 23.957522], [1.688908, 4.431594, 32.28843], [1.688908, 4.366191, 40.619338], [4.514908, 3.948301, 24.165368], [4.514908, 3.882898, 32.496276], [4.514908, 3.817495, 40.827184], [4.514908, 3.964652, 0.103923], [0.222426, -0.032702, 26.144172], [0.222426, -0.098105, 34.47508], [0.222426, -0.163508, 42.805988], [2.603574, 2.793298, 26.144172], [2.603574, 2.727895, 34.47508], [2.603574, 2.662492, 42.805988], [1.688908, 1.0896, 28.330823], [1.688908, 1.024197, 36.661731], [1.688908, 0.958794, 44.992639], [4.514908, 1.638295, 28.122976], [4.514908, 1.572892, 36.453884], [4.514908, 1.507489, 44.784792], [1.137092, 3.9156, 28.330823], [1.137092, 3.850197, 36.661731], [1.137092, 3.784794, 44.992639], [3.963092, 4.464295, 28.122976], [3.963092, 4.398892, 36.453884], [3.963092, 4.333489, 44.784792], [5.429574, 0.0, 21.978718], [5.429574, -0.065403, 30.309626], [5.429574, -0.130806, 38.640534], [5.429574, -0.196209, 46.971442], [3.048426, 2.760597, 30.309626], [3.048426, 2.695194, 38.640534], [3.048426, 2.629791, 46.971442], [-0.0, -0.016351, 24.061445], [-0.0, -0.081754, 32.392353], [-0.0, -0.147157, 40.723261], [2.826, 2.809649, 24.061445], [2.826, 2.744246, 32.392353], [2.826, 2.678843, 40.723261], [2.826, 2.826, -0.0], [-0.0, -0.049053, 28.226899], [-0.0, -0.114456, 36.557807], [-0.0, -0.179859, 44.888715], [2.826, 2.776947, 28.226899], [2.826, 2.711544, 36.557807], [2.826, 2.646141, 44.888715], [2.763405, -0.032702, 26.144172], [2.763405, -0.098105, 34.47508], [2.763405, -0.163508, 42.805988], [0.062595, 2.793298, 26.144172], [0.062595, 2.727895, 34.47508], [0.062595, 2.662492, 42.805988], [2.888595, 0.0, 21.978718], [2.888595, -0.065403, 30.309626], [2.888595, -0.130806, 38.640534], [2.888595, -0.196209, 46.971442], [5.589405, 2.760597, 30.309626], [5.589405, 2.695194, 38.640534], [5.589405, 2.629791, 46.971442]]}, "structure_after_relaxing_A": {"symbols": ["O", "O", "O", "O", "O", "O", "O", "O", "O", "O", "O", "O", "O", "O", "O", "O", "O", "O", "O", "O", "O", "O", "O", "O", "O", "O", "O", "O", "O", "O", "O", "O", "O", "Nb", "Nb", "Nb", "Nb", "Nb", "Nb", "Nb", "Nb", "Nb", "Nb", "Nb", "K", "K", "K", "K", "K", "K", "K", "K", "K", "K", "K", "O", "O", "O", "O", "O", "O", "O", "O", "O", "O", "O", "O", "O", "O", "O", "O", "O", "O", "O", "O", "O", "O", "O", "O", "O", "O", "O", "O", "O", "O", "O", "O", "O", "O", "O", "O", "O", "O", "O", "Sn", "Sn", "Sn", "Sn", "Sn", "Sn", "Sn", "Sn", "Sn", "Sn", "Sn", "Sn", "Sn", "Pb", "Pb", "Pb", "Pb", "Pb", "Pb", "Pb", "Pb", "Pb", "Pb", "Pb", "Pb", "Pb"], "cell": [[5.652, 0.0, 0.0], [0.0, 5.652, 0.0], [0.0, -0.21256, 49.054169]], "positions": [[1.354625, 1.203058, 48.946992], [1.413109, 1.412932, 7.992041], [1.378361, 1.408001, 15.984648], [4.239109, 1.413068, 7.992481], [4.204953, 1.411674, 15.989713], [1.399191, 4.086355, 48.88669], [1.412891, 4.238932, 7.992041], [1.378244, 4.238276, 15.978817], [4.238891, 4.239068, 7.992481], [4.206132, 4.234449, 15.985398], [5.675485, -0.028581, 1.969755], [5.651492, -0.000347, 9.990326], [5.641157, -0.015089, 17.984982], [2.787019, 2.839527, 2.038295], [2.826508, 2.825653, 9.990326], [2.794249, 2.828145, 17.978992], [1.402913, 1.37358, 3.999975], [1.413109, 1.412932, 11.988611], [1.393262, 1.396419, 19.97973], [4.241572, 1.375663, 3.980739], [4.239109, 1.413068, 11.988171], [4.213743, 1.407026, 19.933864], [1.399356, 4.211912, 4.019845], [1.412891, 4.238932, 11.988611], [1.38169, 4.227176, 20.000915], [4.236224, 4.213763, 3.997615], [4.238891, 4.239068, 11.988171], [4.198399, 4.241609, 19.969912], [-0.008314, -0.004429, 5.993817], [0.000508, 0.000347, 13.986457], [2.826758, 2.811274, 6.001599], [2.825492, 2.826347, 13.986457], [2.863259, 2.752183, 21.955001], [-0.015744, 0.009596, 0.026325], [0.0, 0.0, 7.992261], [0.123768, -0.004664, 15.98192], [2.826, 2.826, 7.992261], [2.948763, 2.822695, 15.986631], [-0.003517, 0.11675, 4.021441], [0.0, 0.0, 11.988391], [0.128091, -0.001926, 19.976999], [2.817106, 2.953367, 3.973878], [2.826, 2.826, 11.988391], [2.952066, 2.822968, 19.981343], [2.817837, 0.039023, 1.985378], [2.825328, -0.000307, 9.990326], [2.884278, -0.003744, 17.973783], [-0.012666, 2.854519, 1.986088], [0.000672, 2.825693, 9.990326], [0.05734, 2.821739, 17.977289], [2.823989, 0.028064, 6.004687], [2.826672, 0.000307, 13.986457], [5.647961, 2.853628, 6.005327], [5.651328, 2.826307, 13.986457], [5.710115, 2.836026, 22.004478], [1.191424, 1.641717, 24.112961], [1.137092, 1.605594, 32.28843], [1.143846, 1.532138, 40.664396], [3.986374, 1.130419, 24.08798], [3.963092, 1.056898, 32.496276], [3.970563, 0.992698, 40.84082], [4.22937, 1.366783, 0.000192], [1.717238, 4.513405, 23.925482], [1.688908, 4.431594, 32.28843], [1.686112, 4.358795, 40.592556], [4.48124, 4.005367, 24.120187], [4.514908, 3.882898, 32.496276], [4.521052, 3.809394, 40.801913], [4.287552, 4.240494, -0.085851], [0.20104, -0.190913, 26.146945], [0.222426, -0.098105, 34.47508], [0.199499, -0.306351, 42.812977], [2.648218, 2.967601, 26.145602], [2.603574, 2.727895, 34.47508], [2.624646, 2.786705, 42.806672], [1.694851, 1.093055, 28.264499], [1.688908, 1.024197, 36.661731], [1.71478, 0.917412, 44.922582], [4.52143, 1.646372, 28.087749], [4.514908, 1.572892, 36.453884], [4.522748, 1.515552, 44.769667], [1.143147, 3.920573, 28.366359], [1.137092, 3.850197, 36.661731], [1.109217, 3.751789, 45.033117], [3.952659, 4.485081, 28.189176], [3.963092, 4.398892, 36.453884], [3.936334, 4.343685, 44.867433], [5.534081, 0.014381, 21.952575], [5.44444, 0.038448, 30.308018], [5.429574, -0.130806, 38.640534], [5.516776, -0.086464, 46.963298], [3.035783, 2.664845, 30.309138], [3.048426, 2.695194, 38.640534], [2.988284, 2.478049, 46.948617], [0.032142, -0.009446, 24.059662], [0.0, -0.081754, 32.392353], [0.001179, -0.149179, 40.724068], [2.84214, 2.817657, 24.059295], [2.826, 2.744246, 32.392353], [2.829276, 2.673896, 40.721161], [2.809653, 2.840426, -0.016479], [0.002115, -0.045276, 28.225706], [0.0, -0.114456, 36.557807], [-0.006688, -0.188032, 44.897986], [2.833156, 2.782939, 28.225751], [2.826, 2.711544, 36.557807], [2.815307, 2.638823, 44.884985], [2.778563, -0.093676, 26.153489], [2.763405, -0.098105, 34.47508], [2.765097, -0.222616, 42.817565], [0.077451, 2.863841, 26.116079], [0.062595, 2.727895, 34.47508], [0.056389, 2.713933, 42.791674], [2.966391, 0.035007, 22.124184], [2.882694, -0.017137, 30.297155], [2.888595, -0.130806, 38.640534], [2.845951, -0.133306, 46.966628], [5.592083, 2.716455, 30.311946], [5.589405, 2.695194, 38.640534], [5.564737, 2.572122, 46.981004]]}}, "run_times": ["r²SCAN relaxation of a strained layer in the DFT code, 4 runs (20 atoms): 16 to 117 s each on 16 vCPUs (AMD EPYC, Intel Xeon).", "r²SCAN bands and permittivity of a strained layer in the DFT code, 2 runs (20 atoms): 78 to 120 s each on 16 vCPUs (Intel Xeon).", "r²SCAN, HSE06, dielectric-dependent hybrid and spin–orbit levels of a strained layer in the DFT code, 2 runs (20 atoms): 92 to 204 s each on 16 vCPUs (AMD EPYC, Intel Xeon).", "r²SCAN relaxation of the superlattice (120 atoms): 541 s on 16 vCPUs (Intel Xeon)."]}